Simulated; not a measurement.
{"formula": "NbS2Br2", "space_group": "P-1", "property": "orbital make-up of the electronic states", "method": {"name": "r²SCAN+rVV10, with Löwdin's projections of the states", "program": "our DFT code", "known_error": "In our tests on 61 crystals, our DFT code and VASP agreed within 0.05 eV on a centre and 1 point on a share nine times in ten, but another choice of orbitals often changes a share by 10 to 60% of itself, and typically moves a centre by 0.1 eV, or by 0.3 for an early metal's d and 0.7 for a metal's p."}, "notes": ["Our DFT code projects the states on free atoms' orbitals, made orthogonal by Löwdin's method, and our own script averages over energy, so counts and shares are approximate.", "A shell's centre is the mean energy of the middle 80% of its filled states, over all its element's atoms, and its marks are the means around their 10% and 90% points. Its count includes its share of the bonds, so a formally empty shell has one too.", "Energies are from the valence-band top, and states are counted down to −17 eV. A shell may have gaps between its marks, so its centre is a mean and needn't be a level. Weight in a distant band can pull a mark far out, and the centre too.", "The shares of the highest filled and the lowest empty state are means over any states that are degenerate with them. Those within 0.3 eV can differ, since a flatter band nearby can outweigh that state.", "The rest of the states lies in shells that aren't named, such as most elements' outer s, or in no orbital, as between the atoms. Most metals' empty p shells aren't projected on, so their neighbours' counts and shares take in part of that weight.", "These states are calculated without spin–orbit coupling, which would split Br 4p.", "The remaining notes are on the crystal's structure and ground state.", "The gap in r²SCAN+rVV10 is typically 20 to 30% too narrow, by our tests."], "structure": {"cell": {"a": 6.562, "b": 6.569, "c": 7.264, "alpha": 89.91, "beta": 67.38, "gamma": 60.47}, "sites": [["Nb", "2i", 0.1269, 0.1244, 0.4991], ["S", "2i", 0.1466, 0.9406, 0.1879], ["S", "2i", 0.2009, 0.7604, 0.6344], ["Br", "2i", 0.2446, 0.4179, 0.2647], ["Br", "2i", 0.348, 0.1792, 0.7353]], "relaxed_in": "r²SCAN+rVV10", "starting_structure": "a calculated one from the Materials Project"}, "values": {"filled_shells": {"Nb 4d": {"electrons_per_atom": 3.9, "centre_eV": null, "lower_mark_eV": null, "upper_mark_eV": -0.2}, "S 3p": {"electrons_per_atom": 4.1, "centre_eV": -4.08, "lower_mark_eV": null, "upper_mark_eV": -1.3}, "Br 4p": {"electrons_per_atom": 5.3, "centre_eV": -2.86, "lower_mark_eV": -4.8, "upper_mark_eV": -1.4}}, "shares_within_0.3_eV_of_the_valence_band_top_percent": {"Nb 4d": 67, "Br 4p": 19, "S 3p": 12, "the rest": 3}, "shares_within_0.3_eV_of_the_conduction_band_bottom_percent": {"Nb 4d": 48, "S 3p": 37, "Br 4p": 7, "the rest": 8}, "shares_of_the_highest_filled_state_percent": {"Nb 4d": 66, "Br 4p": 20, "S 3p": 11, "the rest": 3}, "shares_of_the_lowest_empty_state_percent": {"Nb 4d": 50, "S 3p": 35, "Br 4p": 6, "the rest": 9}}, "ground_state": {"method": "r²SCAN+rVV10", "program": "our DFT code", "energy_above_hull_meV_per_atom": 0, "magnetic_order": "none"}, "notes_on_the_results": {"notes": ["Part of Nb 4d lies far down, among the s bands, which pull its lower mark down to −9.7 eV, and can pull its centre too, which comes out at −3.09 eV, so neither is given as a value.", "Part of S 3p lies far down, among the s bands, which pull its lower mark down to −7.4 eV, so that isn't given as a value."]}, "run_times": {"this_property": ["Our DFT code, r²SCAN+rVV10 single point with density of states (10 atoms, 100 k-points, 990-point k-mesh for the density of states): 37 s on 16 vCPUs (AMD EPYC)."]}}